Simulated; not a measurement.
{"formula": "Tl2CaCeS4", "space_group": "P2/m", "property": "relaxed structure and formation energy", "method": {"name": "r²SCAN+rVV10", "program": "our DFT code", "known_error": "On compounds with a large volume per atom in our tests, it missed measured formation enthalpies by 0.06 eV per atom and volumes by 1.7% on average. Its competing phases and elements may have used any of our builds. Put on one zero, their energies agreed within 0.13 meV per atom in nine of ten, but about one magnetic run in fifty ended in another state."}, "notes": ["A learned potential took the relaxation's first steps, and DFT finished it. No distortion of lower symmetry was looked for, except any that an order of spins or orbitals brings, so the crystal may be unstable against one.", "The values with spin–orbit coupling rest on a further run, with no atom moved. All the others leave it out. In our tests on six compounds, our DFT code and VASP differed by 0.01 eV per atom on average in the coupling's effect on the formation energy.", "The hull is built from a list of measured and predicted phases of these elements, in the same method. Most of those were relaxed by a learned potential and then loosely by DFT, which in a few left the potential's cell as it was.", "Without spin–orbit coupling, which lowers free atoms of Tl, Pb, Bi and Po, the cohesive energy is too high.", "A label such as Tl1 counts that element's sites, in the structure's order.", "The formation energy is relative to hcp Tl, fcc Ca, fcc Ce and orthorhombic S₈.", "Our list of phases has no other structure of this formula, so none was compared.", "r²SCAN leaves the 4f electron of trivalent Ce at the Fermi level, which can make an insulator a metal. A partly filled 4f shell has several states in r²SCAN, and a calculation can end in one that is up to 0.1 eV per atom above the lowest.", "With spin–orbit coupling a gap in r²SCAN+rVV10 is usually too narrow, so it needn't be nearer the real one than the gap without."], "caution": "Some of these results are doubtful; see the notes after them.", "structure": {"cell": {"a": 6.985, "b": 4.111, "c": 7.736, "beta": 107.71}, "sites": [["Tl", "1a", 0, 0, 0], ["Tl", "1e", 0.5, 0.5, 0], ["Ca", "1f", 0, 0.5, 0.5], ["Ce", "1g", 0.5, 0, 0.5], ["S", "2m", 0.2481, 0, 0.7021], ["S", "2n", 0.275, 0.5, 0.2969]], "relaxed_in": "r²SCAN+rVV10", "before_relaxation": {"source": "a calculated one from the Alexandria database", "space_group": "P2/m", "cell": {"a": 7.078, "b": 4.159, "c": 7.797, "beta": 107.75}, "sites": [["Tl", "1a", 0, 0, 0], ["Tl", "1e", 0.5, 0.5, 0], ["Ca", "1f", 0, 0.5, 0.5], ["Ce", "1g", 0.5, 0, 0.5], ["S", "2m", 0.2485, 0, 0.6997], ["S", "2n", 0.2774, 0.5, 0.2997]]}}, "values": {"formation_energy_eV_per_atom": -1.549, "energy_above_hull_meV_per_atom": 30, "cohesive_energy_eV_per_atom": 4.5, "band_gap_eV": 0.48, "gap_is_direct": false, "least_direct_gap_eV": 0.52, "density_g_per_cm3": 5.63, "volume_Å3_per_atom": 26.45, "magnetic_order": "none", "formation_energy_with_spin_orbit_eV_per_atom": -1.513, "band_gap_with_spin_orbit_eV": 0.33, "least_direct_gap_with_spin_orbit_eV": 0.45, "dimensions_of_bonding": 3, "is_polar": false, "nearest_neighbours_Å": {"Ce–S": 2.69, "Ca–S": 2.83, "Tl–S": 3.15}, "neighbours": {"Tl1": "6 S (4 at 3.24 and 2 at 3.28 Å) [TlS₆ octahedron, angles 79 to 101°]", "Tl2": "6 S (2 at 3.15 and 4 at 3.19 Å) [TlS₆ octahedron, angles 76 to 104°]", "Ca": "6 S at 2.83 Å [CaS₆ octahedron, angles 84 to 96°]", "Ce": "6 S (2 at 2.69 and 4 at 2.77 Å) [CeS₆ octahedron, angles 84 to 96°]", "S1": "1 Ce at 2.69 Å, 2 Ca at 2.83 Å and 3 Tl (2 at 3.19 and 1 at 3.28 Å)", "S2": "2 Ce at 2.77 Å, 1 Ca at 2.83 Å and 3 Tl (1 at 3.15 and 2 at 3.24 Å)"}, "lowest_mixture_of_other_formulas": [{"formula": "Tl4CeS4", "space_group": "C2/m", "share_of_atoms": 0.54, "formation_energy_eV_per_atom": -1.008, "structure_is_from": "Alexandria"}, {"formula": "CaS", "space_group": "Fm-3m", "share_of_atoms": 0.25, "formation_energy_eV_per_atom": -2.485, "structure_is_from": "the Materials Project"}, {"formula": "Ce3S5", "space_group": "Pnma", "share_of_atoms": 0.12, "formation_energy_eV_per_atom": -2.321, "structure_is_by_analogy": true}, {"formula": "TlCe2S6", "space_group": "Immm", "share_of_atoms": 0.09, "formation_energy_eV_per_atom": -1.504, "structure_is_by_analogy": true}], "energy_above_that_mixture_meV_per_atom": 30}, "notes_on_the_results": {"notes": ["With a gap as narrow as this crystal's, r²SCAN+rVV10 can put the wrong valley lowest, as it does in Ge.", "Through its 6 S, Tl1 shares edges with 6 Tl, 4 Ca and 2 Ce, and corners with 6 Ce. Through its 6 S, Tl2 shares edges with 6 Tl, 2 Ca and 4 Ce, and corners with 6 Ca. Through its 6 S, Ca shares edges with 6 Tl, 2 Ca and 4 Ce, and corners with 6 Tl. Through its 6 S, Ce shares edges with 6 Tl, 4 Ca and 2 Ce, and corners with 6 Tl.", "No moments survive from a start with parallel spins.", "The band gap is indirect, from the zone-boundary point k = (0, 0, 0.5) to the zone-boundary point k = (0, 0.5, 0). The least direct gap lies at the zone-boundary point k = (0, 0, 0.5). Here k is in the reciprocal axes of the conventional cell.", "Spin–orbit coupling changes the gap by at most a third, and on average narrows the direct gaps by under a third of the least one, so the bands are taken not to be inverted by it.", "In r²SCAN+rVV10, a gap as narrow as this crystal's is often half the real one, or less.", "Its Ce comes out tetravalent, with no moment, which is doubtful in a compound without N, O, F or Cl: in our tests Ce was trivalent in all 30 such compounds that had a gap and a measured structure, though most of their formulas ask for that. So the real crystal, if it exists, may have moments on Ce, and then a narrower gap or none, whatever the method's usual error."]}, "run_times": {"relaxation_and_ground_state": ["The learned potential PET-MAD, first guess at the structure, which DFT may not use (8 atoms): 16 s on 4 vCPUs (Intel Xeon).", "Our DFT code, r²SCAN+rVV10 single point, 2 runs (8 atoms): 12 s (54 k-points) and 20 s (48 k-points, spin-polarised) on 4 vCPUs (Intel Xeon).", "Our DFT code, r²SCAN+rVV10 single point (8 atoms, 256 k-points): 5 s on 16 vCPUs (AMD EPYC).", "Our DFT code, r²SCAN+rVV10 relaxation, 2 runs (8 atoms): 5 s (200 k-points, 2 steps) and 7 s (96 k-points, 6 steps) on 16 vCPUs (AMD EPYC).", "Our DFT code, r²SCAN+rVV10 single point with band energies, 2 runs (8 atoms, 120 k-points): 6 s (bands at 192 k-points) and 12 s (bands at 51 k-points) on 16 vCPUs.", "Our DFT code, r²SCAN+rVV10+SOC single point with band energies, 2 runs (8 atoms, 54 k-points): 9 s (with a search for the band edges over many further k-points) and 11 s (bands at 12 k-points) on 16 vCPUs (Intel Xeon).", "Together these used 18 vCPU-minutes."]}}